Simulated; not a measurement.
{"formula": "NaNpSe2", "space_group": "R-3m", "property": "refractive index and optical absorption", "method": {"name": "r²SCAN+rVV10 by independent particles, moved to HSE06's gap, without excitons, local fields, phonons or spin–orbit coupling", "program": "dft", "known_error": "In our test on PbTe, whose gap spin–orbit coupling nearly closes, this method falsely made it a solar cell of 28% efficiency."}, "notes": ["Spin–orbit coupling, which is left out, splits a partly filled f shell, and may change the gap and this spectrum markedly.", "The onsets share the error of HSE06's gap. We have no test on such magnets, and in our tests on four magnetic dioxides of actinides HSE06 missed the measured gap by 0.3 eV on average.", "Coordinates of k are in the reciprocal axes of the conventional cell.", "The remaining notes are on the crystal's structure and ground state.", "A partly filled 5f shell has several states in r²SCAN, and a calculation can end in one that is up to 0.1 eV per atom above the lowest, with another gap and another ranking of the magnetic orders.", "The ground state's moments on neptunium are the spins alone, without the orbital moments that spin–orbit coupling brings. The real moments on neptunium, and their order, may be quite different, or they may vanish.", "r²SCAN puts the filled 5f levels of neptunium too high and the empty ones too low, so the real gap may be much wider than r²SCAN's.", "The ground state's two gaps alone don't show whether spin–orbit coupling has inverted the bands.", "With spin–orbit coupling a gap in r²SCAN+rVV10 is usually too narrow, unless the bands are inverted, so it needn't be nearer the real one than the gap without.", "r²SCAN+rVV10 can choose the wrong magnetic order, or give one to a crystal that really has none."], "caution": "Some of these results are doubtful; see the notes after them.", "structure": {"cell": {"a": 4.235, "c": 20.599}, "sites": [["Na", "3a", 0, 0, 0], ["Np", "3b", 0, 0, 0.5], ["Se", "6c", 0, 0, 0.2464]], "relaxed_in": "r²SCAN+rVV10", "starting_structure": "a calculated one from the Alexandria database"}, "values": {"refractive_index_at_long_wavelengths": 2.58, "electronic_permittivity": 6.73, "refractive_index_at_589_nm": 2.91, "refractive_index_at_589_nm_by_polarisation": {"across c": 3.11, "along c": 2.42}, "birefringence_at_long_wavelengths": 0.57, "birefringence_at_589_nm": 1.046, "abbe_number": null, "onset_of_direct_absorption_at_1_per_μm_eV": 1.56, "onset_above_band_gap_eV": 0.35, "onset_of_direct_absorption_at_10_per_μm_eV": 1.84, "direct_absorption_at_589_nm_per_μm": 18, "efficiency_of_an_ideal_solar_cell_0.5_μm_thick_by_direct_absorption_percent": 22.3}, "ground_state": {"method": "r²SCAN+rVV10", "program": "dft", "energy_above_hull_meV_per_atom": 0, "magnetic_order": "ferromagnetic", "kind_of_order_is_decided_in_this_method": false}, "notes_on_the_results": {"notes": ["Spin–orbit coupling takes much of r²SCAN+rVV10's gap, so this spectrum, which lacks it, may be far from the real one.", "Every transition is moved up by 0.85 eV, which makes the least direct gap 1.56 eV, as in HSE06. The band gap in HSE06 is 1.21 eV, and without phonons nothing is absorbed between the two.", "The transition across r²SCAN+rVV10's least direct gap, at the zone-boundary point k = (0, 0.5, 1), is allowed: its Kane energy 2|p|²/m is 1.23 eV, as a mean over polarisations (1.8 across c and 0.01 along c).", "The polarisations' onsets lie close together: their spread, from where one reaches 1 per μm to where all do, is 0.08 eV.", "Up to 9 eV, the mean ε₂, smoothed by 0.1 eV, has peaks of 5.0 at 2.1 eV, 6.4 at 4.7 eV, 6.1 at 5.5 eV and 8.6 at 8.2 eV.", "Light of 589 nm lies above the direct gap, so the index there is the real part of a complex one, which we haven't tested and which can change fast with the wavelength. The mean index doesn't rise from 656 nm to 486, where it is 2.96 and 2.35, so it has no Abbe number.", "The mean indices, the absorption, its onsets and the efficiency are from n and k averaged over the three principal polarisations, whose permittivities are the eigenvalues of the complex tensor. The electronic permittivity is the mean of those eigenvalues in the static limit, and so needn't be the mean index squared. At 589 nm the three polarisations have indices of 2.42, 2.85 and 3.46, and coefficients 4πk/λ of 3.6, 9.4 and 41 per μm. The calculated state has less symmetry than the space group, so the principal polarisations aren't those that the space group singles out, and this spectrum is that of one domain. A figure across c is from ε averaged over that plane. Where the polarisations differ much, a real film or powder can be far from their mean, depending on its grains' size and orientation.", "Sunlight (AM1.5G) offers 39.6 mA/cm² above the band gap of 1.21 eV, of which a film 500 nm thick on a mirror, with no reflection at its front, absorbs 26.8 by direct transitions. With only the radiative loss of a perfect absorber with that gap, a film's efficiency would be 22.3%. With so indirect a gap a real film also absorbs with a phonon's help, as silicon does, and could be far more efficient. That is as uncertain as the absorption near the edge.", "The shift exceeds the gap that it corrects, so the strength of the absorption near the edge is uncertain. Where that absorption is strong, the index is uncertain too, even at long wavelengths. In a magnet one shift for all transitions is crude, and those within an ion's own shell, which colour many such crystals, are missing. With Np, spin–orbit coupling could lower the edge by anything from almost nothing to about 1.2 eV, and no value from this spectrum is corrected for that. r²SCAN+rVV10 misplaces the f levels of Np, so the transitions from or to them are unreliable.", "The order of its orbitals, or a slight distortion, splits polarisations that the given structure makes alike, so the spread of the onsets is unsure, and the birefringence may owe something to that order.", "The remaining notes are on the crystal's structure and ground state.", "One compound that might be among its lowest competing phases, Np₂Se₃ (from the Materials Project, space group I-42d, with 40 atoms in its primitive cell), went uncalculated, so the energy above the hull may be too low.", "The magnetic order is undecided, since the lowest states are too close to rank with confidence."]}, "run_times": {"this_property": ["HSE06 single point with band energies, 2 runs (4 atoms, 64 k-points, bands at 3 k-points, spin-polarised): 36 s to 3.9 min each on 16 vCPUs.", "PBEsol+U single point, 2 runs (4 atoms, 24 k-points, spin-polarised): 4 to 49 s each on 4 vCPUs (Intel Xeon).", "PBEsol+U search for the lowest filling of the orbitals (4 atoms, 24 k-points, spin-polarised, light settings): 34 s on 4 vCPUs (Intel Xeon).", "r²SCAN+rVV10 single point with independent-particle optics, 2 runs (4 atoms, 375 k-points, spin-polarised): 1.7 min (1 k-point for the optics, 19 empty bands) and 20 min (32 empty bands, k·p interpolation between the k-points) on 4 vCPUs (Intel Xeon).", "Together these used 2.7 vCPU-hours."]}}